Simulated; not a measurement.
{"formula": "CoF2", "space_group": "P4_2/mnm", "property": "effective masses", "method": {"name": "r²SCAN+U without spin–orbit coupling or phonons, as the bare bands' conductivity masses, averaged over each edge's carriers at 300 K", "program": "The DFT code and BoltzTraP2 26.3.1"}, "notes": ["A carrier's mass is the harmonic mean over directions.", "The distance to the next band is the least at one k-point, among the states within 0.1 eV of the edge.", "The moments are held in their order, which a real crystal may have lost at 300 K. Another order, even of nearly the same energy, can halve or double a heavy mass.", "Values are capped at 50 mₑ. A heavier mass is only rough, and the interpolation's noise can make it far too light.", "These masses can depend strongly on the U, and with the same U two codes differed by a quarter in one of our tests. Real carriers in such a crystal may hop as small polarons, which are left out.", "The remaining notes are on the crystal's structure and ground state.", "In our tests on five chlorides and bromides, the gap in r²SCAN with a U was up to 1.5 eV too narrow. We have tested no fluoride, whose gap may be several eV too narrow.", "r²SCAN+U can choose the wrong magnetic order, or give one to a crystal that really has none."], "caution": "Some of these results are doubtful; see the notes after them.", "structure": {"cell": {"a": 4.69, "c": 3.189}, "sites": [["Co", "2a", 0, 0, 0], ["F", "4f", 0.3043, 0.3043, 0]], "relaxed_in": "r²SCAN+U (U = 2.3 eV on Co)", "starting_structure": "a calculated one from the Open Quantum Materials Database"}, "values": {"electron_mass_mₑ": 21, "electron_masses_by_direction_mₑ": {"in the ab plane": "over 50", "along c": 7.8}, "electron_density_of_states_mass_mₑ": 22, "effective_density_of_conduction_states_at_300_K_per_cm3": 2.7e+21, "conduction_bottom_at": "A", "distance_to_the_next_conduction_band_of_its_spin_eV": 0.92, "hole_mass_mₑ": 8.4, "hole_masses_by_direction_mₑ": {"in the ab plane": 8.7, "along c": 7.7}, "hole_density_of_states_mass_mₑ": 21, "effective_density_of_valence_states_at_300_K_per_cm3": 2.5e+21, "valence_top_at": "M", "distance_to_the_next_valence_band_of_its_spin_eV": 0.02}, "ground_state": {"method": "r²SCAN+U", "program": "dft", "energy_above_hull_meV_per_atom": 0, "magnetic_order": "antiferromagnetic"}, "notes_on_the_results": {"notes": ["Electrons, whose edge lies at A: 110 mₑ in the ab plane and 7.78 along c, with a harmonic mean of 20.5. Their density-of-states mass, with all bands and valleys, is 22.4 mₑ. At the edge's own wavevector, the next band of its spin lies 1.18 eV higher. Among the states within 0.1 eV of the edge, that vertical distance falls to about 0.92 eV.", "HSE06 puts the valence top at Z, so the holes' masses may differ from these.", "The remaining notes are on the crystal's structure and ground state.", "The crystal's relaxation began in space group Pnnm with 6 atoms in the primitive cell, and ended within 0.03 Å of the higher symmetry of space group P4_2/mnm."], "on_the_method": {"known_error": "We have no test on magnets or on bands as narrow as its electrons' and holes', whose masses depend strongly on the functional and the U, and whose real carriers often hop as small polarons."}}, "run_times": {"this_property": ["r²SCAN+U single point with band energies, 5 runs (6 atoms, 540 k-points, spin-polarised): from 6 s (bands at 215 k-points) to 10 s (bands at 320 k-points) on 16 vCPUs, summing to 35 s.", "BoltzTraP2, band interpolation and Boltzmann transport (6 atoms, 8 bands, 565 irreducible k-points): 17 s on 4 vCPUs (AMD EPYC).", "Together these used 10 vCPU-minutes."]}}